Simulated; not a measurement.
{"formula": "Ca2Au3Zn4Ga", "space_group": "P-4m2", "property": "optical response and colour of a metal", "method": {"name": "r²SCAN", "program": "dft", "known_error": "In our tests on 21 metals, its reflectance near 633 nm missed the measured one by 4 percentage points in the median, but by 19 to 28 in copper, TiN and AuAl₂, and in an earlier test by 38 in VN."}, "notes": ["The spectrum is that of independent particles, without local fields or spin–orbit coupling. The free electrons' damping isn't calculated, but taken as 0.1 eV. The transitions between bands are smeared by 0.1 eV, and their lifetimes, which would smooth peaks and dips, are left out.", "A reflectance is a flat surface's at normal incidence, and the colour is that of its mirror reflection in daylight. They and ε are means over polarisations. The film is free-standing and has that mean ε, and the sunlight is AM1.5G. The sphere is far smaller than the wavelength, and a value for a range is a mean over photon energy.", "r²SCAN puts the filled d bands of Au too high, so any transitions from them begin too low, in a true metal by some tenths of an eV.", "The lowest plasmon is taken as the first energy at which ε₁ rises through zero with an ε₂ under 2, or under 5 if that zero is sharp. The strongest peak of energy loss can lie far higher. Over 8 eV ε₁ often grazes zero, so the plasmon can be many eV wide, and another zero could have counted. Its energy hasn't been tested against measurement."], "values": {"unscreened_plasma_energy_of_free_electrons_eV": 5.58, "least_unscreened_plasma_energy_over_polarisations_eV": 3.71, "polarisation_of_plasmon_and_onset": "across c", "lowest_plasmon_eV": 10.64, "interband_onset_eV": null, "reflectance_percent": {"450 nm": 71, "550 nm": 75, "633 nm": 77, "650 nm": 77}, "permittivity_at_633_nm": {"ε1": -19, "ε2": 15}, "interband_ε2": {"0.5 eV": 81, "0.75 eV": 51, "1 eV": 40, "1.25 eV": 28, "1.5 eV": 27, "2 eV": 13, "3 eV": 4.6, "5 eV": 5.5}, "plasmonic_quality_−ε1/ε2_at_633_nm": 1.3, "colour_CIELAB": {"L*": 89, "a*": 0, "b*": 4, "C*": 4}, "sunlight_absorbed_by_an_opaque_piece_percent": 24, "daylight_through_a_10_nm_film_percent": 30, "width_of_hyperbolic_range_eV": 0.0, "absorption_of_a_small_sphere_in_water_um2_per_um3": {"400 to 700 nm": 22, "700 to 1350 nm": 3.3}, "mean_interband_ε2_from_800_to_2500_nm": 41}, "structure": {"cell": {"a": 4.192, "c": 11.17}, "sites": [["Ca", "2g", 0, 0.5, 0.2465], ["Au", "1a", 0, 0, 0], ["Au", "2g", 0, 0.5, 0.6394], ["Zn", "1c", 0.5, 0.5, 0.5], ["Zn", "1d", 0, 0, 0.5], ["Zn", "2g", 0, 0.5, 0.865], ["Ga", "1b", 0.5, 0.5, 0]], "relaxed_in": "r²SCAN", "starting_structure": "a calculated one from the Alexandria database"}, "ground_state": {"method": "r²SCAN", "program": "dft", "energy_above_hull_meV_per_atom": 41, "magnetic_order": "none"}, "notes_on_the_results": {"notes": ["The free electrons' plasma energy is 5.58 eV (6.3 across c and 3.7 along c). The plasmon is given for light polarised across c, where the crystal conducts best. With the transitions between bands, the lowest plasmon lies at 10.64 eV, where that polarisation's ε₁ rises through zero and ε₂, with the free electrons' part, is 1.2.", "Up to 8 eV, the mean ε₂ of the transitions between bands has a local peak of 5.7 at 5.1 eV. For light polarised across c, the ε₂ of the transitions between bands is already over 1 at 0.3 eV, the lowest energy that is looked at, so no onset is given. A clear window, in which it stays under 1 just above the plasmon, is looked for only where the plasmon lies under 5 eV.", "At 633 nm, depending on the polarisation, it reflects 76% across c and 80% along c, a contrast of 4 points.", "The absorption of a small sphere of it in water has no strong, clear peak between 0.5 and 5 eV, but rises to 80 μm² per μm³ by 5 eV. The sphere's plasmon needs ε₁ near −3.5 and a small ε₂."]}, "run_times": {"this_property": ["r²SCAN single point with independent-particle optics (10 atoms, 288 k-points, 141 bands, k·p interpolation between the k-points): 1.7 min on 4 vCPUs (AMD EPYC)."]}}